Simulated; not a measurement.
{"formula": "Ca3(BO3)2", "space_group": "R-3c", "property": "effective masses", "method": {"name": "r²SCAN without spin–orbit coupling or phonons, as the bare bands' conductivity masses, averaged over each edge's carriers at 300 K", "program": "The DFT code and BoltzTraP2 26.3.1", "known_error": "In our tests against HSE06 with spin–orbit coupling, r²SCAN's mean masses were 8% off for the electrons of 12 semiconductors and 13% off for the holes of nine, which were mostly too light."}, "notes": ["A carrier's mass is the harmonic mean over directions.", "The distance to the next band is the least at one k-point, among the states within 0.1 eV of the edge.", "Coordinates of k are in the reciprocal axes of the conventional cell.", "The remaining notes are on the crystal's structure and ground state.", "The gap in r²SCAN is typically 20 to 30% too narrow, by our tests."], "caution": "The crystal's structure or ground state is in some doubt; see the notes after the results.", "structure": {"cell": {"a": 8.624, "c": 11.775}, "sites": [["Ca", "18e", 0.3586, 0, 0.25], ["B", "12c", 0, 0, 0.1175], ["O", "36f", 0.0131, 0.1663, 0.3849]], "relaxed_in": "r²SCAN", "starting_structure": "a measured one from the Crystallography Open Database"}, "values": {"electron_mass_mₑ": 0.54, "electron_masses_by_direction_mₑ": {"in the ab plane": 0.68, "along c": 0.38}, "electron_density_of_states_mass_mₑ": 0.55, "effective_density_of_conduction_states_at_300_K_per_cm3": 1e+19, "conduction_bottom_at": "Γ", "distance_to_the_next_conduction_band_eV": 0.87, "hole_mass_mₑ": 1.8, "hole_masses_by_direction_mₑ": {"in the ab plane": 1.2, "along c": 18}, "hole_density_of_states_mass_mₑ": 4.3, "effective_density_of_valence_states_at_300_K_per_cm3": 2.3e+20, "valence_top_at": "near k = (0, 0, 0.75)", "distance_to_the_next_valence_band_eV": 0.0}, "ground_state": {"method": "r²SCAN", "program": "dft", "energy_above_hull_meV_per_atom": 0, "magnetic_order": "none"}, "notes_on_the_results": {"notes": ["The remaining notes are on the crystal's structure and ground state.", "Learned potentials relaxed some other structures of this formula and put them higher, and DFT didn't calculate them, so one may still be lower."]}, "run_times": {"this_property": ["r²SCAN single point with band energies (22 atoms, 50 k-points, bands at 31 k-points): 11 s on 4 vCPUs (AMD EPYC).", "r²SCAN single point with band energies, 5 runs (22 atoms, 50 k-points): from 5 s (bands at 34 k-points) to 19 s (bands at 320 k-points) on 16 vCPUs (AMD EPYC), summing to 69 s.", "BoltzTraP2, band interpolation and Boltzmann transport (22 atoms, 5 bands, 475 irreducible k-points): 12 s on 4 vCPUs (Intel Xeon).", "Together these used 20 vCPU-minutes."]}}